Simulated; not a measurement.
{"formula": "BaAu3As3", "space_group": "Pm-3n", "property": "optical response and colour of a metal", "method": {"name": "r²SCAN+rVV10", "program": "dft", "known_error": "In our tests on 21 metals, its reflectance near 633 nm missed the measured one by 4 percentage points in the median, but by 19 to 28 in copper, TiN and AuAl₂, and in an earlier test by 38 in VN."}, "notes": ["The spectrum is that of independent particles, without local fields or spin–orbit coupling. The free electrons' damping isn't calculated, but taken as 0.1 eV. The transitions between bands are smeared by 0.1 eV, and their lifetimes, which would smooth peaks and dips, are left out.", "A reflectance is a flat surface's at normal incidence, and the colour is that of its mirror reflection in daylight. They and ε are means over polarisations. The film is free-standing and has that mean ε, and the sunlight is AM1.5G. The sphere is far smaller than the wavelength, and a value for a range is a mean over photon energy.", "r²SCAN+rVV10 puts the filled d bands of Au too high, so any transitions from them begin too low, in a true metal by some tenths of an eV.", "The lowest plasmon is taken as the first energy at which ε₁ rises through zero with an ε₂ under 2, or under 5 if that zero is sharp. The strongest peak of energy loss can lie far higher. Over 8 eV ε₁ often grazes zero, so the plasmon can be many eV wide, and another zero could have counted. Its energy hasn't been tested against measurement."], "structure": {"cell": {"a": 7.082}, "sites": [["Ba", "2a", 0, 0, 0], ["Au", "6c", 0.25, 0, 0.5], ["As", "6d", 0.25, 0.5, 0]], "relaxed_in": "r²SCAN+rVV10", "starting_structure": "a calculated one from the Alexandria database"}, "values": {"unscreened_plasma_energy_of_free_electrons_eV": 3.12, "lowest_plasmon_eV": 10.6, "interband_onset_eV": null, "reflectance_percent": {"450 nm": 51, "550 nm": 55, "633 nm": 55, "650 nm": 54}, "permittivity_at_633_nm": {"ε1": 4.1, "ε2": 25}, "interband_ε2": {"0.5 eV": 22, "0.75 eV": 16, "1 eV": 11, "1.25 eV": 12, "1.5 eV": 21, "2 eV": 25, "3 eV": 9.3, "5 eV": 5.7}, "colour_CIELAB": {"L*": 79, "a*": 1, "b*": 5, "C*": 5}, "sunlight_absorbed_by_an_opaque_piece_percent": 50, "daylight_through_a_10_nm_film_percent": 24, "absorption_of_a_small_sphere_in_water_um2_per_um3": {"400 to 700 nm": 19, "700 to 1350 nm": 4.8}, "mean_interband_ε2_from_800_to_2500_nm": 15}, "ground_state": {"method": "r²SCAN+rVV10", "program": "dft", "energy_above_hull_meV_per_atom": 133, "magnetic_order": "none"}, "notes_on_the_results": {"notes": ["The mean ε₁ first rises through zero at 0.88 eV, but with an ε₂ of 14 that is too damped to count as a plasmon. The lowest zero that is sharp, or has little loss, is the plasmon at 10.60 eV.", "Up to 8 eV, the mean ε₂ of the transitions between bands has local peaks of 25 at 1.9 eV and 11 at 3.6 eV. It is already over 1 at 0.3 eV, the lowest energy that is looked at, so no onset is given. A clear window, in which it stays under 1 just above the plasmon, is looked for only where the plasmon lies under 5 eV.", "Between 0.5 and 5 eV, a small sphere of it in water absorbs with its most prominent peak at 3.20 eV, where its cross-section for each volume is 36 μm² per μm³ and ε is −0.39 + 8.3i. By 5 eV that cross-section has risen further, to 69. The sphere's plasmon needs ε₁ near −3.5 and a small ε₂."]}, "run_times": {"this_property": ["r²SCAN+rVV10 single point with independent-particle optics (14 atoms, 256 k-points, 224 bands, k·p interpolation between the k-points): 3.1 min on 4 vCPUs (Intel Xeon)."]}}